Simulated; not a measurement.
{"subject": "A step of wet etching: the Ga–N bond of [Ga(OH)₃–NH₂]⁻, attacked in water by HCl, with 3 further water molecules", "context": "The cluster is a free molecule that stands for one site of GaN in an alkali, with no lattice to hold it. A metal starts with at most four neighbours here, fewer than it has in many solids, and so may react far more easily than its film. Its levels include its uptake of water, which is taken to be fast, so they aren't like for like with a nonmetal's. It can take up only the case's own few waters, which it shares with any second metal, so it may still have too few. The etchant is met in hydrochloric acid and the SC-2 clean. Clusters and etchants are crossed systematically, so this needn't be a workable etch, and one step's rate isn't a film's etch rate.", "cluster_smiles": "[OH][Ga-:1]([OH])([OH])[NH2:2]", "etchant_smiles": "[ClH:3]", "numbered_atoms": "1 is the centre, 2 leaves it, and 3 or an atom like it attacks. Protons on N, O, S and halogens are free to move, so the names are of the starting forms.", "total_charge": -1, "method": {"search": "A learned potential (OrbMol-v2), with a correction for the solvent that we fitted to DFT, searched at random for the complexes, intermediates and saddles, with protons passing directly or by way of the other molecules. It kept only paths on which the named etchant breaks the named bond, though a water may bind the centre too, and which leave the cluster's other bonds whole. So an attack by another of the molecules, on another bond or on a capping group may be faster. Most of that search ran on a quicker network that we taught to copy the potential, which then refined the lowest. A second search tried more of the waters on each metal, and other ways of sharing them and their protons, at the minima and saddles of the likelier paths, and a third did so again at those that then seemed to decide the barrier. DFT converged those that seemed clearly lower, and ωB97M-V chose among them. B3LYP-D4 binds each of a metal's ligands about 10 kJ/mol more weakly than ωB97M-V. That, and its liking for H₃O⁺, were then allowed for in choosing those forms, the paths and the side wells. All structures are closed shells, so no path by way of radicals, or of the solid's own electrons and holes, was searched.", "structures_and_vibrations": "B3LYP-D4 in PySCF, in a C-PCM continuum of water with SMD's radii (but at least 2 Å for metals), then converged the lowest candidates, followed each saddle downhill to both its ends by relaxations in short steps, and gave the vibrations, by differences of its forces. Its basis is def2-SVP on H to F, and def2-TZVP on heavier atoms without the main groups' f functions, with diffuse functions on N, chalcogens and halogens. Every structure, vibration and energy here is from DFT or beyond. ", "energies": "Final energies are single points by PySCF, in the def2-TZVPD basis with density fitting, in SMD's continuum of water at 25 °C, with SMD18's radii for Br and I and at least 2 Å for each metal. Elements past Kr have def2's scalar-relativistic core potentials, and there is no other relativity, no spin–orbit coupling and no counterpoise correction. The second continuum is C-PCM, with 1.2 times the van der Waals radii (1.32 Å for H, and at least 2.4 Å for metals) and no surface tensions. The values in a vacuum are on the same structures. There most ions with two or more negative charges don't bind their last electrons, which only the basis holds in. CCSD(T) is a composite estimate of its basis limit in a vacuum, with ωB97M-V's solvation energy added: Hartree–Fock in quadruple zeta, MP2's correlation extrapolated from triple and quadruple zeta (both by PySCF), and Psi4's DLPNO-CCSD(T) less its local MP2 in triple zeta, with its normal cut-offs, but for a tight one on pairs and looser ones on triples. The bases are jun-cc-pV(n+d)Z for H, B to F and Al to Cl, cc-pwCVnZ for the d block, and aug-cc-pwCVnZ less its highest diffuse shell for the heavier p block, with core potentials from Cu on. The d block's outer cores and the heavier p block's d shells are correlated, and other cores are frozen. On 14 small reactions of ours, the local approximation was 0.014 eV (0.6% of their mean size) from canonical CCSD(T) on average, and at most 0.04 eV (3%), and bound every complex a little too weakly.", "charges_and_bond_orders": "Charges, Wiberg's bond orders (both in intrinsic atomic orbitals) and frontier levels are ωB97M-V's in SMD. Atoms are numbered by their lines in that point's own structure, and angles are in degrees.", "free_energies": "A free energy adds to each method's energy the zero-point and thermal terms of a rigid rotor and harmonic oscillator, with Grimme's free-rotor entropy for soft modes, at 1 mol/L. Each state is the lowest arrangement that was found for it, with no symmetry number or entropy of conformers, so values are for one bond. Changes of conformer and of hydrogen bonds, the moves of protons away from an intermediate's centre or within the reactants' and products' complexes, and a metal's uptake of water are all taken to be fast.", "barriers_and_rates": "The barrier is the largest rise in free energy along the path, from the separate reactants, their complex, or any intermediate that is reached before that rise's top. B3LYP-D4, with estimated thermal terms, judges which minima off the path are so reached. But where such a minimum seemed deep enough to raise the barrier, and its way in lay within about 30 kJ/mol of that top, ωB97M-V at 25 °C settles it for all methods. Every method's barrier is along the path that is lowest by ωB97M-V, which needn't be its own lowest. Rates are Eyring's, with no tunnelling or recrossing. The continuum is that of pure water at 25 °C at every temperature, which is a rough stand-in for a hot or concentrated bath, and its own entropy is counted in the energy. Bringing molecules together costs a gas's entropy here, so a barrier from the separate reactants probably grows too fast with temperature, by roughly 15 kJ/mol in 100 K, and these rates give no reliable activation energy."}, "known_errors": "These calculations missed their check against measurements, in every method. On 31 measured rates of molecules in water, ωB97M-V's barriers are 13 kJ/mol (17%) off on average, which is over a hundredfold in rate. It orders 49 of 53 clearly different pairs of molecules' rates rightly, but its differences are about as far off as the measured ones are large. Against 19 etch rates of Si, Ge and their compounds, each taken as one site's barrier, it's 27 kJ/mol (30%) off, and orders only 16 of 21 clear pairs rightly, so it doesn't predict selectivities. Its 22 activation energies are 30 kJ/mol (51%) too low on average. No molecule tested an oxidation, fluoride's attack on Si, or any bond of Si or Ge but Si–O, and nothing tested HfO₂, ZrO₂, a low-k film or any III–V compound but AlN. For metals, ωB97M-V's barriers are 15 kJ/mol (29%) too low on average for eight exchanges on dissolved Al and Ga. Against nine etch rates of metals' oxides they are 44 (54%) too low, and order only 8 of 14 clear pairs rightly. In our own tests, three new searches in place of the one, with an earlier and less thorough way of following them up, moved 102 barriers by 4 kJ/mol (6%) on average, 13 of them by over 10, and by at most 26. Converging and vibrating the structures again in a triple-zeta basis on every atom moved 21 smaller cases' barriers by 1.2 kJ/mol (1.4%) on average, and by at most 4. The forces leave out the grid's response. Adding it, on a finer grid, moved 34 structures' free energies by 0.3 kJ/mol on average (0.4% of a typical barrier), and by at most 3.", "separate_reactants": {"about": "The zero of every level is the cluster alone at 1 mol/L, and the etchant together with its waters at 1 mol/L, each in the continuum. That leaves out the coming together of Cl⁻ and H₃O⁺ from a dilute bath, whose free energy is +22 kJ/mol by ωB97M-V at 1 mol/L, from three waters round each. Its metal has taken up no more water there, so the other levels include any that it then binds.", "cluster": {"centre": "Ga2", "centre's_charge": 1.28, "centre's_neighbours": [{"atoms": "Ga2–N1", "group": "NH₂, which leaves", "length_ang": 1.895, "bond_order": 0.75, "charge": -1.07, "hydrogen_bonds_accepted": 0}, {"atoms": "Ga2–O3", "group": "OH", "length_ang": 1.881, "bond_order": 0.62, "charge": -0.98, "hydrogen_bonds_accepted": 0, "angle_from_the_leaving_atom": 112}, {"atoms": "Ga2–O4", "group": "OH", "length_ang": 1.887, "bond_order": 0.61, "charge": -0.98, "hydrogen_bonds_accepted": 0, "angle_from_the_leaving_atom": 119}, {"atoms": "Ga2–O5", "group": "OH", "length_ang": 1.885, "bond_order": 0.62, "charge": -0.98, "hydrogen_bonds_accepted": 0, "angle_from_the_leaving_atom": 106}], "highest_filled_eV": -9.081, "lowest_empty_eV": 0.634}, "etchant_with_its_waters": {"molecules": "Cl⁻ + H₃O⁺ + 2 H₂O", "highest_filled_eV": -9.665}}, "mechanism": "binding first: the metal takes a new group, beside its waters or in place of one, and the bond breaks afterwards", "lowest_path_found": [{"point": "the reactants' complex", "molecules": "GaH₆NO₃ + Cl⁻ + 3 H₂O", "free_energy_at_25_C_kJ_per_mol": {"ωB97M-V": -105.9, "PBE0-D3(BJ)": -107.1, "r²SCAN-D4": -104.1, "LC-ωPBE-D3(BJ)": -106.9, "ωB97M-V in C-PCM": -115.8}, "energy_without_thermal_terms_by_ωB97M-V_kJ_per_mol": -171.3, "centre": "Ga2", "centre's_charge": 1.38, "centre's_neighbours": [{"atoms": "Ga2–N5", "group": "NH₃, which leaves", "length_ang": 1.997, "bond_order": 0.47, "charge": -0.79, "hydrogen_bonds_accepted": 0}, {"atoms": "Ga2–O1", "group": "OH", "length_ang": 1.859, "bond_order": 0.62, "charge": -0.86, "hydrogen_bonds_accepted": 2, "angle_from_the_leaving_atom": 106}, {"atoms": "Ga2–O3", "group": "OH", "length_ang": 1.855, "bond_order": 0.65, "charge": -0.9, "hydrogen_bonds_accepted": 1, "angle_from_the_leaving_atom": 101}, {"atoms": "Ga2–O4", "group": "OH", "length_ang": 1.844, "bond_order": 0.71, "charge": -0.94, "hydrogen_bonds_accepted": 0, "angle_from_the_leaving_atom": 111}]}, {"point": "saddle 1", "what": "Between the two ends of its descents, Ga2–Cl6 forms.", "unstable_mode_per_cm": "44i", "that_mode_mostly_changes": ["Ga2–Cl6"], "free_energy_at_25_C_kJ_per_mol": {"ωB97M-V": -99.3, "PBE0-D3(BJ)": -96.3, "r²SCAN-D4": -97.6, "LC-ωPBE-D3(BJ)": -98.0, "ωB97M-V in C-PCM": -110.2}, "energy_without_thermal_terms_by_ωB97M-V_kJ_per_mol": -164.9, "centre": "Ga2", "centre's_charge": 1.3, "centre's_neighbours": [{"atoms": "Ga2–N5", "group": "NH₃, which leaves", "length_ang": 2.009, "bond_order": 0.47, "charge": -0.77, "hydrogen_bonds_accepted": 0}, {"atoms": "Ga2–O1", "group": "OH", "length_ang": 1.859, "bond_order": 0.63, "charge": -0.91, "hydrogen_bonds_accepted": 1, "angle_from_the_leaving_atom": 102}, {"atoms": "Ga2–O3", "group": "OH", "length_ang": 1.861, "bond_order": 0.62, "charge": -0.91, "hydrogen_bonds_accepted": 1, "angle_from_the_leaving_atom": 101}, {"atoms": "Ga2–O4", "group": "OH", "length_ang": 1.847, "bond_order": 0.69, "charge": -0.94, "hydrogen_bonds_accepted": 0, "angle_from_the_leaving_atom": 103}, {"atoms": "Ga2–Cl6", "group": "Cl", "length_ang": 3.322, "bond_order": 0.13, "charge": -0.78, "hydrogen_bonds_accepted": 3, "angle_from_the_leaving_atom": 165}]}, {"point": "intermediate 1", "what": "an intermediate with the bond whole, and a new group other than water on the metal", "molecules": "GaH₆NO₃Cl⁻ + 3 H₂O", "free_energy_at_25_C_kJ_per_mol": {"ωB97M-V": -105.9, "PBE0-D3(BJ)": -100.1, "r²SCAN-D4": -103.9, "LC-ωPBE-D3(BJ)": -103.0, "ωB97M-V in C-PCM": -118.3}, "energy_without_thermal_terms_by_ωB97M-V_kJ_per_mol": -167.2, "centre": "Ga2", "centre's_charge": 1.18, "centre's_neighbours": [{"atoms": "Ga2–N5", "group": "NH₃, which leaves", "length_ang": 2.1, "bond_order": 0.38, "charge": -0.77, "hydrogen_bonds_accepted": 0}, {"atoms": "Ga2–O1", "group": "OH", "length_ang": 1.871, "bond_order": 0.65, "charge": -0.95, "hydrogen_bonds_accepted": 0, "angle_from_the_leaving_atom": 90}, {"atoms": "Ga2–O3", "group": "OH", "length_ang": 1.896, "bond_order": 0.56, "charge": -0.86, "hydrogen_bonds_accepted": 2, "angle_from_the_leaving_atom": 89}, {"atoms": "Ga2–O4", "group": "OH", "length_ang": 1.885, "bond_order": 0.6, "charge": -0.9, "hydrogen_bonds_accepted": 1, "angle_from_the_leaving_atom": 90}, {"atoms": "Ga2–Cl6", "group": "Cl", "length_ang": 2.513, "bond_order": 0.52, "charge": -0.63, "hydrogen_bonds_accepted": 0, "angle_from_the_leaving_atom": 178}]}, {"point": "saddle 2", "what": "Between the two ends of its descents, Ga2–N5 breaks.", "unstable_mode_per_cm": "96i", "that_mode_mostly_changes": ["Ga2–N5"], "free_energy_at_25_C_kJ_per_mol": {"ωB97M-V": -75.1, "PBE0-D3(BJ)": -70.3, "r²SCAN-D4": -72.9, "LC-ωPBE-D3(BJ)": -70.4, "ωB97M-V in C-PCM": -91.2}, "energy_without_thermal_terms_by_ωB97M-V_kJ_per_mol": -135.9, "centre": "Ga2", "centre's_charge": 1.16, "centre's_neighbours": [{"atoms": "Ga2–N5", "group": "NH₃, which leaves", "length_ang": 2.854, "bond_order": 0.14, "charge": -0.83, "hydrogen_bonds_accepted": 0}, {"atoms": "Ga2–O1", "group": "OH", "length_ang": 1.865, "bond_order": 0.62, "charge": -0.91, "hydrogen_bonds_accepted": 1, "angle_from_the_leaving_atom": 78}, {"atoms": "Ga2–O3", "group": "OH", "length_ang": 1.862, "bond_order": 0.62, "charge": -0.9, "hydrogen_bonds_accepted": 1, "angle_from_the_leaving_atom": 78}, {"atoms": "Ga2–O4", "group": "OH", "length_ang": 1.887, "bond_order": 0.59, "charge": -0.9, "hydrogen_bonds_accepted": 1, "angle_from_the_leaving_atom": 175}, {"atoms": "Ga2–Cl6", "group": "Cl", "length_ang": 2.259, "bond_order": 0.76, "charge": -0.48, "hydrogen_bonds_accepted": 0, "angle_from_the_leaving_atom": 80}]}, {"point": "the products' complex", "molecules": "GaH₃O₃Cl⁻ + NH₃ + 3 H₂O", "free_energy_at_25_C_kJ_per_mol": {"ωB97M-V": -89.6, "PBE0-D3(BJ)": -90.9, "r²SCAN-D4": -90.5, "LC-ωPBE-D3(BJ)": -88.7, "ωB97M-V in C-PCM": -105.8}, "energy_without_thermal_terms_by_ωB97M-V_kJ_per_mol": -146.5, "centre": "Ga2", "centre's_charge": 1.19, "centre's_neighbours": [{"atoms": "Ga2–N5", "group": "NH₃, which leaves", "length_ang": 3.839, "bond_order": 0, "charge": -0.84, "hydrogen_bonds_accepted": 1}, {"atoms": "Ga2–O1", "group": "OH", "length_ang": 1.844, "bond_order": 0.66, "charge": -0.92, "hydrogen_bonds_accepted": 1}, {"atoms": "Ga2–O3", "group": "OH", "length_ang": 1.862, "bond_order": 0.62, "charge": -0.91, "hydrogen_bonds_accepted": 1}, {"atoms": "Ga2–O4", "group": "OH", "length_ang": 1.864, "bond_order": 0.63, "charge": -0.91, "hydrogen_bonds_accepted": 1}, {"atoms": "Ga2–Cl6", "group": "Cl", "length_ang": 2.256, "bond_order": 0.77, "charge": -0.48, "hydrogen_bonds_accepted": 0}], "imaginary_modes_counted_as_real_per_cm": ["16i"]}], "barrier": {"at_25_C_kJ_per_mol": {"ωB97M-V": 30.9, "PBE0-D3(BJ)": 36.9, "r²SCAN-D4": 31.2, "LC-ωPBE-D3(BJ)": 36.5, "ωB97M-V in C-PCM": 27.1}, "range_over_the_methods_kJ_per_mol": 9.8, "that_range_as_percent_of_ωB97M-V's_barrier": 32, "by_ωB97M-V_it_runs": "from intermediate 1 to saddle 2", "its_parts_by_ωB97M-V_kJ_per_mol": {"energy_in_a_vacuum": 30.4, "the_continuum": 0.9, "zero_point_energy": -3.4, "thermal_enthalpy": -2.0, "minus_T_times_entropy": 4.9}, "the_same_rise_by_the_structures'_B3LYP-D4_kJ_per_mol": 30.0}, "rates": [{"celsius": 25, "barrier_by_ωB97M-V_kJ_per_mol": 30.9, "log10_of_the_rate_per_second_with_1_mol_per_L_of_etchant_with_its_parts_together": {"ωB97M-V": 7.4, "PBE0-D3(BJ)": 6.3, "r²SCAN-D4": 7.3, "LC-ωPBE-D3(BJ)": 6.4, "ωB97M-V in C-PCM": 8.0}}, {"celsius": 80, "barrier_by_ωB97M-V_kJ_per_mol": 31.4, "log10_of_the_rate_per_second_with_1_mol_per_L_of_etchant_with_its_parts_together": {"ωB97M-V": 8.2, "PBE0-D3(BJ)": 7.4, "r²SCAN-D4": 8.2, "LC-ωPBE-D3(BJ)": 7.5, "ωB97M-V in C-PCM": 8.8}}], "net_reaction": {"about": "That bond's reaction with the neutral reagent, between separate molecules in the continuum with no explicit water, each at 1 mol/L but for water, which is pure. Against eight measured equilibria, ωB97M-V's net reactions are 28 kJ/mol (109%) too favourable for the four in which HF replaces a borate's OH, and 6 (47%) off on average for the rest.", "smiles": "Cl + [NH2][Ga-]([OH])([OH])[OH] >> N + [OH][Ga-]([OH])([OH])[Cl]", "free_energy_at_25_C_kJ_per_mol": {"ωB97M-V": -127.0, "PBE0-D3(BJ)": -129.9, "r²SCAN-D4": -129.1, "LC-ωPBE-D3(BJ)": -125.5, "CCSD(T)": -124.0, "ωB97M-V in C-PCM": -132.0}, "energy_without_thermal_terms_by_ωB97M-V_kJ_per_mol": -134.2}, "other_saddles_or_held_points": {"about": "These are the structures' own B3LYP-D4 energies, with no thermal terms, above the reactants' complex. None is on the paths above.", "list": [{"between": ["the reactants' complex", "the products' complex"], "is_a_saddle": true, "energy_kJ_per_mol": 56.3, "changing_bonds_ang": ["Ga–N 2.94", "Ga–Cl 2.32"]}]}, "starts_in_the_search": 11497, "series": ["[M(OH)₃–NH₂]⁻, in which what changes is the element M", "[Ga(OH)₃–NH₂]⁻ with each etchant"], "structures_ang": {"the separate cluster": ["N -1.449 0.869 -0.218", "Ga 0.121 -0.171 -0.019", "O 0.009 -1.823 -0.913", "O 1.743 0.442 -0.763", "O 0.337 -0.415 1.838", "H -1.610 1.182 -1.177", "H -1.454 1.707 0.367", "H -0.821 -2.273 -0.698", "H 1.946 1.335 -0.451", "H 1.178 -0.852 2.033"], "the reactants' complex": ["O -1.204 0.830 0.845", "Ga -0.577 0.995 -0.898", "O -0.736 -0.558 -1.899", "O -1.290 2.527 -1.636", "N 1.408 1.149 -0.744", "Cl 2.753 -1.326 0.911", "O 0.176 -2.648 -0.379", "O 0.867 0.584 2.663", "O -1.764 -1.810 1.493", "H -1.869 1.500 1.063", "H -1.655 -0.731 -2.155", "H -1.162 2.557 -2.596", "H 1.848 1.223 -1.667", "H 1.676 1.985 -0.215", "H 1.837 0.334 -0.261", "H -0.136 -1.925 -0.980", "H 0.999 -2.289 0.022", "H 0.112 0.706 2.040", "H 1.467 -0.029 2.188", "H -1.103 -2.226 0.896", "H -1.645 -0.849 1.308"], "saddle 1": ["O -1.721 -0.114 -0.325", "Ga -0.201 -0.829 -1.121", "O 1.291 -0.994 -0.021", "O -0.484 -2.227 -2.296", "N 0.365 0.664 -2.341", "Cl -0.995 -2.690 1.514", "O 1.956 1.487 0.773", "O -0.729 -0.064 3.322", "O -0.766 1.900 1.278", "H -1.979 -0.755 0.363", "H -0.747 0.663 2.659", "H -0.759 -3.029 -1.827", "H 0.620 1.499 -1.803", "H -0.381 0.937 -2.989", "H 1.181 0.410 -2.908", "H 1.771 0.551 0.483", "H 2.329 1.922 -0.008", "H -0.804 -0.882 2.783", "H 1.009 -1.554 0.726", "H 0.198 1.874 1.080", "H -1.154 1.233 0.658"], "intermediate 1": ["O 1.941 -0.853 1.778", "Ga 0.436 -0.851 0.666", "O -1.027 0.282 1.075", "O 0.369 -1.926 -0.881", "N 1.263 0.708 -0.473", "Cl -0.632 -2.693 2.001", "O -0.099 2.560 2.201", "O -2.089 1.181 -1.298", "O -0.832 -0.732 -2.941", "H 1.827 -1.533 2.458", "H -1.658 -0.194 1.635", "H -0.038 -2.777 -0.663", "H 2.152 0.443 -0.905", "H 1.438 1.538 0.098", "H 0.632 0.992 -1.227", "H -0.452 1.715 1.813", "H 0.680 2.285 2.706", "H -1.753 0.876 -0.419", "H -1.672 0.557 -1.932", "H -0.124 -0.370 -3.494", "H -0.363 -1.206 -2.195"], "saddle 2": ["O -1.529 0.595 -0.800", "Ga -0.926 -0.722 0.375", "O 0.830 -1.336 0.289", "O -0.810 0.221 2.005", "N -0.885 -2.091 -2.129", "Cl -2.461 -2.327 0.784", "O 2.466 0.850 0.356", "O 1.255 1.742 2.712", "O 0.595 2.328 -1.170", "H -1.663 0.201 -1.674", "H 0.949 -1.836 -0.531", "H -1.656 0.629 2.239", "H -0.648 -3.064 -1.925", "H 1.310 1.863 -0.680", "H -1.857 -2.100 -2.447", "H 2.174 1.233 1.214", "H 1.931 0.017 0.293", "H 0.447 1.207 2.458", "H 0.983 2.667 2.615", "H -0.188 1.736 -1.052", "H -0.317 -1.813 -2.932"], "the products' complex": ["O -0.938 0.352 -0.687", "Ga -0.977 -0.719 0.814", "O 0.436 -1.931 0.749", "O -0.791 0.316 2.353", "N -1.023 -1.207 -2.994", "Cl -2.926 -1.850 0.912", "O 2.774 -0.527 1.196", "O 1.431 1.862 1.905", "O 0.760 2.386 -0.749", "H -0.964 -0.192 -1.525", "H 0.350 -2.619 1.426", "H -1.578 0.856 2.521", "H -1.228 -0.691 -3.853", "H 0.105 1.625 -0.761", "H -0.142 -1.701 -3.155", "H 1.967 -1.073 1.029", "H 2.404 0.341 1.470", "H 0.614 1.353 2.141", "H 1.249 2.161 0.984", "H 0.223 3.182 -0.873", "H -1.746 -1.925 -2.905"]}, "run_times": ["search by a learned potential (OrbMol-v2) plus a model of solvation, 6 runs (11 to 21 atoms): 124 to 946 s each on 16 vCPUs (AMD EPYC, Intel Xeon).", "convergence of saddles, with the descents to their ends, by B3LYP-D4 in C-PCM water, in PySCF, 3 runs (21 atoms): 415 to 511 s each on 8 vCPUs (AMD EPYC).", "relaxation of the lowest candidates by B3LYP-D4 in C-PCM water, in PySCF, 4 runs (21 atoms): 33 to 299 s each on 8 vCPUs (AMD EPYC, Intel Xeon).", "vibrations by B3LYP-D4 in C-PCM water, in PySCF, 5 runs (21 atoms): 390 to 661 s each on 16 vCPUs (AMD EPYC).", "def2-TZVPD single points in PySCF, in four functionals in SMD water, and in ωB97M-V also in C-PCM and a vacuum, 11 runs (2 to 21 atoms): 9 to 894 s each on 4 vCPUs (AMD EPYC).", "search by a learned potential (OrbMol-v2) plus a model of solvation, 4 runs (2 to 10 atoms): 9 to 221 s each on 4 vCPUs (AMD EPYC, Intel Xeon).", "relaxation of the lowest candidates by B3LYP-D4 in C-PCM water, in PySCF, 5 runs (2 to 11 atoms): 16 to 324 s each on 4 vCPUs (AMD EPYC, Intel Xeon).", "vibrations by B3LYP-D4 in C-PCM water, in PySCF, 5 runs (2 to 11 atoms): 7 to 170 s each on 4 vCPUs (AMD EPYC)."]}